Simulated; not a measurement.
{"formula": "Sc6Mg3O", "space_group": "R-3m", "property": "plasma frequency and Fermi velocity", "method": {"name": "r²SCAN", "program": "The DFT code and BoltzTraP2 26.3.1", "known_error": "In our tests on 28 metals, its plasma frequencies missed the measured ones by 13% in the median and were mostly too high, most of all in the magnets Fe and FeSn, at 1.7 and 2.6 times the measured."}, "notes": ["BoltzTraP2 interpolated the bands from 1089 irreducible k-points. The sums over the Fermi surface are at 300 K, without spin–orbit coupling. The plasma frequency is Drude's, unscreened. All electrons are taken to have one mean free path λ, which isn't calculated. Correlations that make electrons heavier are left out.", "These are the figures of the magnetic order that is given, and can change much with that order."], "caution": "The crystal's structure or ground state is in some doubt; see the notes after the results.", "values": {"plasma_frequency_eV": 1.56, "rms_fermi_velocity_1e5_m_per_s": 1.53, "resistivity_times_mean_free_path_1e-16_ohm_m2": 34.1, "lowest_plasma_frequency_eV": 1.48, "highest_plasma_frequency_eV": 1.7, "resistivity_times_mean_free_path_along_best_axis_1e-16_ohm_m2": 29.1, "resistivity_times_mean_free_path_along_worst_axis_1e-16_ohm_m2": 37.3, "spin_polarisation_of_current_percent": -15}, "structure": {"cell": {"a": 9.685, "c": 15.794}, "sites": [["Sc", "18h", 0.1084, 0.8916, 0.4186], ["Sc", "18h", 0.1111, 0.8889, 0.0788], ["Mg", "18h", 0.1089, 0.8911, 0.7523], ["O", "3a", 0, 0, 0], ["O", "3b", 0, 0, 0.5]], "relaxed_in": "r²SCAN", "starting_structure": "a calculated one from the Alexandria database"}, "ground_state": {"method": "r²SCAN", "program": "dft", "energy_above_hull_meV_per_atom": 82, "magnetic_order": "ferromagnetic", "kind_of_order_is_decided_in_this_method": false}, "notes_on_the_results": {"notes": ["The plasma frequency is 1.48 eV in the ab plane and 1.70 along c, with a root mean square of 1.56.", "The resistivity times λ is 37.3 × 10⁻¹⁶ Ω m² in the ab plane and 29.1 along c, with a harmonic mean of 34.1.", "The mean plasma frequency is 1.01 eV for the majority spin and 1.18 eV for the minority spin, which add in squares. In these sums the two spins have 0.37 and 0.48 states per eV and atom, with root-mean-square velocities of 1.51 and 1.55 × 10⁵ m/s. With one relaxation time, the current's spin polarisation is 15%, in favour of the minority spin.", "The remaining notes are on the crystal's structure and ground state.", "The magnetic order is undecided, since the lowest states are too close to rank with confidence. DFT often gives a metal weak moments that the real one lacks, so this one's may not be real."]}, "run_times": {"this_property": ["r²SCAN single point with band energies, 8 runs (20 atoms, 200 k-points, spin-polarised): from 37 s (bands at 26 k-points) to 3.9 min (bands at 489 k-points) on 16 vCPUs (AMD EPYC), summing to 19 min.", "BoltzTraP2, band interpolation and Boltzmann transport, 4 runs (20 atoms, 24 bands): from 3 s (26 irreducible k-points) to 15 s (1,089 irreducible k-points) on 4 vCPUs (AMD EPYC), summing to 29 s.", "Together these used 5.0 vCPU-hours."]}}